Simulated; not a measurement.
{"formula": "KAg3Mg4F12", "space_group": "Im-3", "property": "relaxed structure and formation energy", "method": {"name": "r²SCAN", "program": "dft", "known_error": "On oxides and halides in our tests, it missed measured formation enthalpies by 0.07 eV per atom and volumes by 1% on average. Its competing phases and elements may have used any of our builds. Put on one zero, their energies agreed within 0.13 meV per atom in nine of ten, but about one magnetic run in fifty ended in another state."}, "notes": ["A learned potential took the relaxation's first steps, and DFT finished it. No distortion of lower symmetry was looked for, except any that an order of spins or orbitals brings, so the crystal may be unstable against one.", "The hull is built from a list of measured and predicted phases of these elements, in the same method. Most of those were relaxed by a learned potential and then loosely by DFT, which in a few left the potential's cell as it was.", "In our tests the cohesive energies of 22 transition metals missed by 0.4 eV per atom on average, and a compound carries its elements' errors in proportion.", "The formation energy is relative to bcc K, fcc Ag, hcp Mg and F₂ molecules.", "Our list of phases has no other structure of this formula, so none was compared.", "r²SCAN puts Cu's and Ag's filled d levels too high, so such a compound's gap is typically 1 to 2 eV too narrow, and can close."], "structure": {"cell": {"a": 7.848}, "sites": [["K", "2a", 0, 0, 0], ["Ag", "6b", 0, 0.5, 0.5], ["Mg", "8c", 0.25, 0.25, 0.25], ["F", "24g", 0, 0.2214, 0.2755]], "relaxed_in": "r²SCAN", "before_relaxation": {"source": "a calculated one from the Alexandria database", "space_group": "Im-3", "cell": {"a": 7.987}, "sites": [["K", "2a", 0, 0, 0], ["Ag", "6b", 0, 0.5, 0.5], ["Mg", "8c", 0.25, 0.25, 0.25], ["F", "24g", 0, 0.2205, 0.2757]]}}, "values": {"formation_energy_eV_per_atom": -2.974, "energy_above_hull_meV_per_atom": 2, "cohesive_energy_eV_per_atom": 4.32, "band_gap_eV": 3.06, "gap_is_direct": true, "least_direct_gap_eV": 3.06, "density_g_per_cm3": 4.73, "volume_Å3_per_atom": 12.08, "magnetic_order": "none", "dimensions_of_bonding": 3, "is_polar": false, "nearest_neighbours_Å": {"Mg–F": 1.98, "Ag–F": 2.47, "K–F": 2.77}, "neighbours": {"K": "12 F at 2.77 Å", "Ag": "8 F (4 at 2.47 and 4 at 2.81 Å) [4 more F at 3.07 Å]", "Mg": "6 F at 1.98 Å [MgF₆ octahedron]", "F": "2 Mg at 1.98 Å (163° apart), 2 Ag at 2.47 and 2.81 Å and 1 K at 2.77 Å"}, "shortest_distances_of_other_pairs_Å": {"K–Mg": 3.4, "Ag–Mg": 3.4, "K–Ag": 3.92, "Ag–Ag": 3.92, "Mg–Mg": 3.92}, "lowest_mixture_of_other_formulas": [{"formula": "AgMgF3", "space_group": "R-3c", "share_of_atoms": 0.75, "formation_energy_eV_per_atom": -2.775, "structure_is_from": "the Materials Project"}, {"formula": "KMgF3", "space_group": "Pm-3m", "share_of_atoms": 0.25, "formation_energy_eV_per_atom": -3.577, "structure_is_from": "the Materials Project"}], "energy_above_that_mixture_meV_per_atom": 2}, "notes_on_the_results": {"notes": ["Through its 8 F, Ag shares edges with 4 Ag and 8 Mg. Through its 6 F, Mg shares edges with 6 Ag, and corners with 6 Mg (Mg–F–Mg 163°). That count leaves out K.", "The relaxed crystal is itself among the listed phases, one from Alexandria.", "No moments survive from a start with parallel spins.", "The band gap is direct, at Γ."]}, "run_times": {"relaxation_and_ground_state": ["The learned potential PET-MAD, first guess at the structure, which DFT may not use (20 atoms): 7 s on 4 vCPUs (AMD EPYC).", "r²SCAN single point, 2 runs (20 atoms): 10 s (6×6×6 k-mesh) and 14 s (32 k-points, spin-polarised) on 4 vCPUs (Intel Xeon).", "r²SCAN relaxation (20 atoms, 32 k-points, 5 steps): 12 s on 4 vCPUs (Intel Xeon).", "r²SCAN single point with band energies, 2 runs (20 atoms, 32 k-points): 7 s (bands at 21 k-points) and 8 s (bands at 2 k-points) on 4 vCPUs (Intel Xeon).", "Together these used 3.9 vCPU-minutes."]}}